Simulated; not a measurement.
{"formula": "KNa2SbF6", "space_group": "R3", "property": "effective masses", "method": {"name": "r²SCAN without spin–orbit coupling or phonons, as the bare bands' conductivity masses, averaged over each edge's carriers at 300 K", "program": "The DFT code and BoltzTraP2 26.3.1", "known_error": "We have no test on bands as narrow as its holes', whose masses depend strongly on the functional, and whose real carriers often hop as small polarons, while in our tests the electrons' masses of 12 semiconductors were 8% off HSE06's."}, "notes": ["A carrier's mass is the harmonic mean over directions.", "The distance to the next band is the least at one k-point, among the states within 0.1 eV of the edge.", "Spin–orbit coupling on its heavy atoms can change the masses markedly.", "Coordinates of k are in the reciprocal axes of the conventional cell.", "The remaining notes are on the crystal's structure and ground state.", "The gap of a halide in r²SCAN is typically 25 to 35% too narrow, by our tests."], "values": {"electron_mass_mₑ": 1.1, "electron_masses_by_direction_mₑ": {"in the ab plane": 1.5, "along c": 0.69}, "electron_density_of_states_mass_mₑ": 1.1, "effective_density_of_conduction_states_at_300_K_per_cm3": 3e+19, "conduction_bottom_at": "zone-boundary point k = (0, 0, 1.5)", "distance_to_the_next_conduction_band_eV": 1.04, "hole_mass_mₑ": 7.9, "hole_masses_by_direction_mₑ": {"in the ab plane": 9.9, "along c": 5.7}, "hole_density_of_states_mass_mₑ": 20, "effective_density_of_valence_states_at_300_K_per_cm3": 2.2e+21, "valence_top_at": "near k = (0, 0.39, 1.37)", "distance_to_the_next_valence_band_eV": 2.04}, "structure": {"cell": {"a": 6.116, "c": 14.17}, "sites": [["K", "3a", 0, 0, 0], ["Na", "3a", 0, 0, 0.2313], ["Na", "3a", 0, 0, 0.7433], ["Sb", "3a", 0, 0, 0.515], ["F", "9b", 0.0382, 0.3394, 0.8123], ["F", "9b", 0.1055, 0.6971, 0.2812]], "relaxed_in": "r²SCAN", "starting_structure": "a calculated one from the Alexandria database"}, "ground_state": {"method": "r²SCAN", "program": "dft", "energy_above_hull_meV_per_atom": 35, "magnetic_order": "none"}, "run_times": {"this_property": ["r²SCAN single point with band energies, 2 runs (10 atoms, 4×4×4 k-mesh): 7 s (bands at 1 k-point) and 16 s (bands at 60 k-points) on 4 vCPUs (Intel Xeon).", "r²SCAN single point with band energies, 4 runs (10 atoms, 4×4×4 k-mesh): from 7 s (bands at 200 k-points) to 16 s (bands at 320 k-points) on 16 vCPUs (Intel Xeon), summing to 47 s.", "BoltzTraP2, band interpolation and Boltzmann transport (10 atoms, 2 bands, 512 irreducible k-points): 6 s on 4 vCPUs (Intel Xeon).", "Together these used 14 vCPU-minutes."]}}